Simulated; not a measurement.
{"formula": "Ni3RuGe2", "space_group": "Pmc2_1", "property": "band gap", "method": {"name": "HSE06, without phonons or spin–orbit coupling", "program": "dft", "known_error": "In our tests HSE06 closed several narrow gaps, of up to 0.3 eV, and an optical one of 0.75 eV. A zero can also be false where the real crystal has a lower symmetry."}, "structure": {"cell": {"a": 3.726, "b": 7.127, "c": 5.549}, "sites": [["Ni", "2a", 0, 0.0571, 0], ["Ni", "2a", 0, 0.308, 0.3893], ["Ni", "2b", 0.5, 0.183, 0.6937], ["Ru", "2b", 0.5, 0.4446, 0.0784], ["Ge", "2a", 0, 0.3644, 0.8038], ["Ge", "2b", 0.5, 0.1307, 0.2762]], "relaxed_in": "r²SCAN", "starting_structure": "a calculated one from the Alexandria database"}, "values": {"band_gap_eV": 0.0}, "ground_state": {"method": "r²SCAN", "program": "dft", "energy_above_hull_meV_per_atom": 16, "band_gap_eV": 0.0, "magnetic_order": "none"}, "run_times": {"this_property": ["HSE06 single point with band energies (12 atoms, 108 k-points, bands at 13 k-points): 54 s on 16 vCPUs (AMD EPYC)."]}}